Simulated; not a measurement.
{"formula": "Ba4MnSn3O12", "space_group": "Im-3m", "property": "effective masses", "method": {"name": "r²SCAN+U without spin–orbit coupling or phonons, as the bare bands' conductivity masses, averaged over each edge's carriers at 300 K", "program": "The DFT code and BoltzTraP2 26.3.1", "known_error": "We have no test on magnets, whose masses depend strongly on the functional and the U."}, "notes": ["The distance to the next band is the least at one k-point, among the states within 0.1 eV of the edge.", "A density-of-states mass is that of one band with both spins which would hold as many carriers.", "The moments are held in their order, which a real crystal may have lost at 300 K. Another order, even of nearly the same energy, can halve or double a heavy mass.", "The calculated cell is nearly 4 copies of a smaller one. That folds the bands, so the next band can be the same one, brought from another wavevector.", "These masses can depend strongly on the U, and with the same U two codes differed by a quarter in one of our tests. Real carriers in such a crystal may hop as small polarons, which are left out.", "The remaining notes are on the crystal's structure and ground state.", "In our tests on oxides, the gap in r²SCAN with a U missed measured ones by 0.5 eV on average, and was about as often too wide as too narrow.", "r²SCAN+U can choose the wrong magnetic order, or give one to a crystal that really has none."], "caution": "The crystal's structure or ground state is in some doubt; see the notes after the results.", "structure": {"cell": {"a": 8.154}, "sites": [["Ba", "8c", 0.25, 0.25, 0.25], ["Mn", "2a", 0, 0, 0], ["Sn", "6b", 0, 0.5, 0.5], ["O", "12d", 0.25, 0, 0.5], ["O", "12e", 0.2413, 0, 0]], "relaxed_in": "r²SCAN+U (U = 1.7 eV on Mn)", "starting_structure": "a calculated one from the Alexandria database"}, "values": {"electron_mass_mₑ": 1.2, "electron_density_of_states_mass_mₑ": 2.2, "effective_density_of_conduction_states_at_300_K_per_cm3": 8.4e+19, "distance_to_the_next_conduction_band_of_its_spin_eV": 0.05, "distance_to_the_conduction_bottom_of_the_other_spin_eV": 1.11, "hole_mass_mₑ": 2.5, "hole_density_of_states_mass_mₑ": 3.5, "effective_density_of_valence_states_at_300_K_per_cm3": 1.6e+20, "distance_to_the_next_valence_band_of_its_spin_eV": 0.0, "distance_to_the_valence_top_of_the_other_spin_eV": 0.08}, "ground_state": {"method": "r²SCAN+U", "program": "dft", "energy_above_hull_meV_per_atom": 41, "magnetic_order": "ferromagnetic", "kind_of_order_is_decided_in_this_method": false}, "notes_on_the_results": {"notes": ["Three bands of one spin meet at the valence top.", "The remaining notes are on the crystal's structure and ground state.", "The magnetic order is undecided, since the lowest states are too close to rank with confidence. The spins lie 7.1 Å or more apart and hardly couple, so they would be paramagnetic at all but the lowest temperatures.", "The gap depends on the order: in r²SCAN+U and on the same k-points, another state, with opposed spins and no net moment, has a gap that is 0.14 eV wider."]}, "run_times": {"this_property": ["r²SCAN+U single point with band energies, 5 runs (20 atoms, 6×6×6 k-mesh, spin-polarised): from 14 s (bands at 16 k-points) to 58 s (bands at 320 k-points) on 16 vCPUs (AMD EPYC), summing to 3.0 min.", "BoltzTraP2, band interpolation and Boltzmann transport (20 atoms, 14 bands, 245 irreducible k-points): 4 s on 4 vCPUs (AMD EPYC).", "Together these used 48 vCPU-minutes."]}}